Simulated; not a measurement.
{"formula": "Sc2Si9B36C", "space_group": "Cm", "property": "relaxed structure and formation energy", "method": {"name": "r²SCAN", "program": "dft", "known_error": "On alloys and other crystals with few anions or none in our tests, it missed measured formation enthalpies by 0.05 eV per atom and volumes by 1.5% on average. Its competing phases and elements may have used one too. Put on one zero, their energies agreed within 0.13 meV per atom in nine of ten, but about one magnetic run in fifty ended in another state."}, "notes": ["A learned potential took the relaxation's first steps, and DFT finished it. No distortion of lower symmetry was looked for, except any that an order of spins or orbitals brings, so the crystal may be unstable against one.", "The hull is built from a list of measured and predicted phases of these elements, in the same method. Most of those were relaxed by a learned potential and then loosely by DFT, which in a few left the potential's cell as it was.", "In our tests the cohesive energies of 22 transition metals missed by 0.4 eV per atom on average, and a compound carries its elements' errors in proportion.", "A label such as Si1 counts that element's sites, in the structure's order.", "Our list of phases has no other structure of this formula, so none was compared.", "In an intermetallic compound, boride, carbide or silicide of a transition metal, the gap in r²SCAN can be too wide as well as too narrow."], "values": {"formation_energy_eV_per_atom": -0.192, "energy_above_hull_meV_per_atom": 0, "cohesive_energy_eV_per_atom": 6.04, "band_gap_eV": 0.82, "gap_is_direct": false, "least_direct_gap_eV": 1.07, "density_g_per_cm3": 2.59, "volume_Å3_per_atom": 9.95, "magnetic_order": "none", "dimensions_of_bonding": 3, "is_polar": true, "nearest_neighbours_Å": {"B–C": 1.61, "B–B": 1.68, "Si–C": 1.82, "Si–B": 1.93, "Si–Si": 2.35, "Sc–B": 2.7}, "neighbours": {"Sc": "12 B at 2.70 to 2.97 Å and 6 Si (4 at 2.83 to 2.85 and 2 at 3.27 to 3.33 Å)", "Si1 and Si4": "3 B at 2.04 to 2.07 Å, 1 Si at 2.36 Å and 2 Sc at 2.83 Å", "Si2 and Si3": "4 Si at 2.35 to 2.36 Å and 2 Sc at 3.27 to 3.33 Å", "Si5": "1 C at 1.82 Å and 3 B (1 at 1.93 and 2 at 1.94 Å) [SiCB₃ tetrahedron, angles 98 to 120°]", "Si6 and Si7": "3 B at 2.01 to 2.08 Å, 1 Si at 2.35 Å and 1 Sc at 2.84 to 2.85 Å [SiB₃, with angles of 96 to 115°]", "B1": "5 B (1 at 1.74, 2 at 1.76 and 2 at 1.81 Å), 1 Si at 2.07 Å and 2 Sc at 2.90 Å", "B2 and B9": "1 C at 1.61 to 1.62 Å and 5 B at 1.79 to 1.85 Å", "B3, B10, B15 and B16": "5 B at 1.74 to 1.83 Å and 1 Si at 1.93 to 2.02 Å", "B4": "5 B (2 at 1.79, 2 at 1.80 and 1 at 1.85 Å), 1 Si at 2.07 Å and 2 Sc at 2.97 Å", "B5, B12, B17 and B20": "5 B at 1.74 to 1.82 Å, 1 Si at 2.03 to 2.08 Å and 1 Sc at 2.73 to 2.89 Å", "B6": "6 B at 1.74 to 1.83 Å", "B7, B11 and B18": "6 B at 1.71 to 1.83 Å and 1 Sc at 2.70 to 2.78 Å", "B8 and B13": "5 B at 1.77 to 1.85 Å, 1 Si at 2.03 to 2.06 Å and 1 Sc at 2.83 to 2.94 Å", "B14": "6 B at 1.77 to 1.82 Å and 1 Sc at 2.78 Å", "B19": "6 B at 1.68 to 1.82 Å", "C": "3 B (1 at 1.61 and 2 at 1.62 Å) and 1 Si at 1.82 Å"}, "lowest_mixture_of_other_formulas": [{"formula": "ScSi4B18C", "space_group": "C2/m", "share_of_atoms": 0.5, "formation_energy_eV_per_atom": -0.199, "structure_is_by_analogy": true}, {"formula": "SiB3", "space_group": "Imma", "share_of_atoms": 0.417, "formation_energy_eV_per_atom": -0.043, "structure_is_from": "the Materials Project"}, {"formula": "ScB2", "space_group": "P6/mmm", "share_of_atoms": 0.056, "formation_energy_eV_per_atom": -0.903, "structure_is_from": "the Materials Project"}, {"formula": "ScB12", "space_group": "Fm-3m", "share_of_atoms": 0.027, "formation_energy_eV_per_atom": -0.227, "structure_is_from": "the Materials Project"}], "energy_above_that_mixture_meV_per_atom": -17}, "structure": {"cell": {"a": 12.399, "b": 10.061, "c": 7.943, "beta": 105.45}, "sites": [["Sc", "4b", 0.0019, 0.2509, -0.0027], ["Si", "2a", 0.0119, 0, 0.8411], ["Si", "2a", 0.1763, 0, 0.0739], ["Si", "2a", 0.3184, 0, 0.9287], ["Si", "2a", 0.4858, 0, 0.1551], ["Si", "2a", 0.7946, 0, 0.4569], ["Si", "4b", 0.2093, 0.1948, 0.2438], ["Si", "4b", 0.2911, 0.1936, 0.7571], ["B", "2a", 0.6235, 0, 0.0542], ["B", "2a", 0.7326, 0, 0.7739], ["B", "2a", 0.755, 0, 0.2043], ["B", "2a", 0.8715, 0, 0.9352], ["B", "4b", 0.0143, 0.157, 0.6777], ["B", "4b", 0.0385, 0.0865, 0.4805], ["B", "4b", 0.0528, 0.3248, 0.7011], ["B", "4b", 0.0925, 0.2211, 0.3774], ["B", "4b", 0.1029, 0.3708, 0.5168], ["B", "4b", 0.1326, 0.2069, 0.6082], ["B", "4b", 0.138, 0.4097, 0.8716], ["B", "4b", 0.2133, 0.3548, 0.0799], ["B", "4b", 0.2834, 0.3563, 0.9104], ["B", "4b", 0.3584, 0.4094, 0.1245], ["B", "4b", 0.3694, 0.1999, 0.3924], ["B", "4b", 0.4013, 0.3545, 0.4944], ["B", "4b", 0.4098, 0.214, 0.6261], ["B", "4b", 0.4469, 0.3213, 0.3013], ["B", "4b", 0.4616, 0.0837, 0.5226], ["B", "4b", 0.4893, 0.1516, 0.3264], ["C", "2a", 0.6826, 0, 0.5656]], "relaxed_in": "r²SCAN", "before_relaxation": {"source": "a guess, made by putting other elements into another crystal's structure, and relaxing or resizing it with learned potentials", "space_group": "Cm", "cell": {"a": 12.382, "b": 10.077, "c": 7.939, "beta": 105.29}, "sites": [["Sc", "4b", 0, 0.2489, 0], ["Si", "2a", 0.0131, 0, 0.8434], ["Si", "2a", 0.1753, 0, 0.0741], ["Si", "2a", 0.3182, 0, 0.9294], ["Si", "2a", 0.4842, 0, 0.1523], ["Si", "2a", 0.7954, 0, 0.4559], ["Si", "4b", 0.2096, 0.1932, 0.2428], ["Si", "4b", 0.2906, 0.1918, 0.758], ["B", "2a", 0.6221, 0, 0.0553], ["B", "2a", 0.7331, 0, 0.7759], ["B", "2a", 0.7553, 0, 0.2025], ["B", "2a", 0.8726, 0, 0.9345], ["B", "4b", 0.0145, 0.1564, 0.6788], ["B", "4b", 0.039, 0.0865, 0.4806], ["B", "4b", 0.0527, 0.3247, 0.7016], ["B", "4b", 0.0929, 0.2212, 0.3767], ["B", "4b", 0.103, 0.3699, 0.5166], ["B", "4b", 0.1326, 0.2064, 0.6082], ["B", "4b", 0.1377, 0.409, 0.8724], ["B", "4b", 0.213, 0.3539, 0.0805], ["B", "4b", 0.2834, 0.3554, 0.9108], ["B", "4b", 0.3586, 0.4088, 0.124], ["B", "4b", 0.369, 0.1995, 0.3924], ["B", "4b", 0.4018, 0.3536, 0.4939], ["B", "4b", 0.4092, 0.214, 0.6274], ["B", "4b", 0.4471, 0.3215, 0.3008], ["B", "4b", 0.4615, 0.0838, 0.5219], ["B", "4b", 0.4886, 0.1512, 0.3247], ["C", "2a", 0.6826, 0, 0.5662]]}}, "notes_on_the_results": {"notes": ["The formation energy is relative to hcp Sc (ferromagnetic in r²SCAN, unlike the real metal; the moments lower it by about 40 meV per atom), diamond Si, α-rhombohedral B and graphite.", "The relaxed crystal is itself among the listed phases, one built by analogy with a form of Dy₂Si₉B₃₆C.", "No moments survive from a start with parallel spins.", "The band gap is indirect, from the zone-boundary point k = (0, 0, 0.5) to Γ. The least direct gap lies at the zone-boundary point k = (0, 0, 0.5). Here k is in the reciprocal axes of the conventional cell."]}, "run_times": {"relaxation_and_ground_state": ["The learned potential PET-MAD, first guess at the structure, which DFT may not use (48 atoms): 16 s on 4 vCPUs (AMD EPYC).", "r²SCAN single point, 3 runs (48 atoms): from 17 s (24 k-points, spin-polarised) to 25 s (90 k-points) on 16 vCPUs (AMD EPYC), summing to 66 s.", "r²SCAN relaxation (48 atoms, 48 k-points, 5 steps): 20 s on 16 vCPUs (AMD EPYC).", "r²SCAN single point with band energies, 2 runs (48 atoms, 50 k-points): 31 s (bands at 44 k-points) and 57 s (bands at 107 k-points) on 16 vCPUs (AMD EPYC).", "Together these used 47 vCPU-minutes."]}}